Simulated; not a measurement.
{"formula": "CuPtRhS4", "space_group": "Imma", "property": "orbital make-up of the electronic states", "method": {"name": "r²SCAN, with Löwdin's projections of the states", "program": "our DFT code", "known_error": "In our tests on 61 crystals, our DFT code and VASP agreed within 0.05 eV on a centre and 1 point on a share nine times in ten, but another choice of orbitals often changes a share by 10 to 60% of itself, and typically moves a centre by 0.1 eV, or by 0.3 for an early metal's d and 0.7 for a metal's p."}, "notes": ["Our DFT code projects the states on free atoms' orbitals, made orthogonal by Löwdin's method, and our own script averages over energy, so counts and shares are approximate.", "A shell's centre is the mean energy of the middle 80% of its filled states, over all its element's atoms, and its marks are the means around their 10% and 90% points. Its count includes its share of the bonds, so a formally empty shell has one too.", "Energies are from the valence-band top, and states are counted down to −12 eV, or −17 for S 3p. A shell may have gaps between its marks, so its centre is a mean and needn't be a level. Weight in a distant band can pull a mark far out, and the centre too.", "The shares of the highest filled and the lowest empty state are means over any states that are degenerate with them. Those within 0.3 eV can differ, since a flatter band nearby can outweigh that state.", "The rest of the states lies in shells that aren't named, such as most elements' outer s, or in no orbital, as between the atoms. Most metals' empty p shells aren't projected on, so their neighbours' counts and shares take in part of that weight.", "These states are calculated without spin–orbit coupling, which would split Pt 5d.", "The remaining notes are on the crystal's structure and ground state.", "r²SCAN puts Cu's and Ag's filled d levels too high, so such a compound's gap is typically 0.6 to 1.1 eV too narrow, and can close."], "values": {"filled_shells": {"Cu 3d": {"electrons_per_atom": 9.7, "centre_eV": -2.05, "lower_mark_eV": -3.7, "upper_mark_eV": -0.8}, "Pt 5d": {"electrons_per_atom": 8.3, "centre_eV": -4.3, "lower_mark_eV": -6.4, "upper_mark_eV": -1.9}, "Rh 4d": {"electrons_per_atom": 7.8, "centre_eV": -2.66, "lower_mark_eV": -5.5, "upper_mark_eV": -0.7}, "S 3p": {"electrons_per_atom": 4.5, "centre_eV": -4.0, "lower_mark_eV": -6.5, "upper_mark_eV": -0.8}}, "shares_within_0.3_eV_of_the_valence_band_top_percent": {"S 3p": 55, "Cu 3d": 20, "Rh 4d": 19, "Pt 5d": 4, "the rest": 3}, "shares_within_0.3_eV_of_the_conduction_band_bottom_percent": {"S 3p": 44, "Pt 5d": 31, "Cu 3d": 6, "Rh 4d": 4, "the rest": 15}, "shares_of_the_highest_filled_state_percent": {"S 3p": 54, "Rh 4d": 23, "Cu 3d": 16, "Pt 5d": 4, "the rest": 3}, "shares_of_the_lowest_empty_state_percent": {"S 3p": 39, "Pt 5d": 32, "Cu 3d": 7, "Rh 4d": 5, "the rest": 16}}, "structure": {"cell": {"a": 6.953, "b": 7.032, "c": 9.889}, "sites": [["Cu", "4e", 0, 0.25, 0.6298], ["Pt", "4a", 0, 0, 0], ["Rh", "4c", 0.25, 0.25, 0.25], ["S", "8h", 0, 0.021, 0.2415], ["S", "8i", 0.2326, 0.25, 0.0107]], "relaxed_in": "r²SCAN", "starting_structure": "a calculated one from the Alexandria database"}, "ground_state": {"method": "r²SCAN", "program": "our DFT code", "energy_above_hull_meV_per_atom": 0, "magnetic_order": "none"}, "run_times": {"this_property": ["Our DFT code, r²SCAN single point with density of states (14 atoms, 6×6×6 k-mesh, 11×11×11 k-mesh for the density of states): 32 s on 16 vCPUs (AMD EPYC)."]}}